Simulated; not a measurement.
{"material": "amorphous SiO₂/largely crystalline HfO₂ with an oxide layer of 75% Ti and 25% Lu", "family": "dipole layers between amorphous silica and largely crystalline hafnia", "design": {"dopant": "Ti", "codopant": "Lu", "share": 25}, "added_cations_1e14_per_cm2": {"Lu": 1.81, "Ti": 5.44}, "method": "Learned potentials made this structure. NEP89 quenched the two films, and PET-MAD relaxed them, and then, with every mass set to 25 u, melted the middle of the stack at 5000 K, held it at 3200 K for 4.5 ps, cooled it to 1400 K in 9 ps and then to 100 K, and relaxed it. r²SCAN at 500 eV (PAW, Γ point, dipole correction) then relaxed it for up to 12 steps, towards 0.12 eV/Å. Atoms tagged 0 stayed where the potentials put them, and those tagged 2 moved as one body. The undoped stacks' and crystalline oxides' values were calculated beforehand in the DFT code, with the same PAW files. A threshold shift is the vacuum step of a blank, which is the same stack with a layer of HfO₂, less this stack's.", "check_against_measurements": "This method missed its check: for six elements, differences between mean shifts were 0.32 V off, where 0.25 was allowed and predicting no change gives 0.44. That supports a large change's direction, and not its size. The other quantities are unchecked. No measured shift was compared for Lu. Measured with Ti alone, in other stacks: about +0.25 V for 1 nm of its oxide (Maeng et al., Applied Physics Letters 96, 082905, 2010).", "limits": "There is no silicon channel, gate metal or fixed charge, and the layer was put at the interface by hand. The potentials have no explicit long-range electrostatics. PET-MAD's energies favour large dipoles more than r²SCAN's do, so it probably exaggerates differences between layers. The slab's free faces can set its gap. The melt's height is fixed by an assumed volume for each oxide, which the added thickness mostly repeats.", "note": "This is one small glass. Its step scatters from glass to glass by 0.6 to 1.2 V, depending on the layer, so only the mean of many is a prediction. A state's shares are as the DFT code divides it among the atoms, and another division would give other shares.", "zero_of_the_shifts": "The blank only adds HfO₂ to HfO₂, which should shift nothing, yet its vacuum step lies 0.26 ± 0.05 V from that of the stack with no layer, for an unknown cause. So the zero of these shifts is unsure by about that much, and those from the blank were mostly more negative than the measured ones. This layer's mean shift is negative from the blank and positive from the stack with no layer, so the calculation doesn't show which way it moves a threshold.", "threshold_shift_of_all_cells_V": {"mean": -0.099, "standard_error": 0.064, "cells": 126, "mean_from_the_stack_with_no_layer": 0.167}, "r2SCAN": {"vacuum_step_hafnia_less_silica_eV": -1.45, "slab_gap_eV": 2.905, "highest_filled_state_shares": {"O": 0.95, "Si": 0.0, "Hf": 0.05, "Ti": 0.0, "Lu": 0.0}, "lowest_empty_state_shares": {"O": 0.19, "Si": 0.0, "Hf": 0.01, "Ti": 0.8, "Lu": 0.0}, "threshold_shift_V": 0.395, "largest_force_left_eV_per_angstrom": 0.084, "dopants": {"Lu": {"effective_coordination_number": 6.79, "oxygen_bond_angstrom": 2.296, "share_of_its_oxygens_on_Si": 0.33, "share_of_its_oxygens_on_Hf": 0.47}, "Ti": {"effective_coordination_number": 4.41, "oxygen_bond_angstrom": 1.866, "share_of_its_oxygens_on_Si": 0.41, "share_of_its_oxygens_on_Hf": 0.36}}, "Si_O_Si_bridges": 44, "oxygens_on_one_Si": 10, "O_O_bonds": 0}, "structure_from_the_learned_potentials": {"cell_angstrom": [10.5, 10.5, 29.0], "elements": "O Si O O O Si Si Si Si O O Si O O Si O O Si O O O Si O O O O O Si Si Si O O O O O Si O Si O Si O O O Si Si O O O Si Si O O Si O Si O O O O O O Si O O Si O O O O O O Si Hf O O Hf O Hf O Hf O O Hf O Hf O O O O O Hf Hf Hf O O Hf O O O Hf O Hf O Hf O O O O Hf Hf Hf Hf O Hf O O O Hf O O O O O Hf O Hf O O O O Hf O O O O Hf O O O O O Hf O O Ti Ti O Ti Ti O Lu O O O O Ti O O O O O O O O Lu O Ti", "tags": "00010110100001111010110111100011010001011100000110011110100001100101011122221121112222111111222122112222111122111222211221212211111221112122221111111111111111111111111", "positions_angstrom": [[9.705, 2.914, 5.277], [5.353, 4.503, 6.688], [2.316, 9.972, 5.802], [9.944, 4.706, 11.999], [0.91, 6.389, 7.618], [0.02, 7.358, 10.984], [5.873, 10.203, 11.584], [0.956, 6.766, 6.018], [1.702, 7.782, 13.496], [6.154, 0.969, 7.884], [7.594, 1.298, 5.715], [10.492, 2.656, 8.428], [0.578, 3.699, 7.332], [7.771, 8.717, 9.863], [3.825, 1.861, 11.324], [1.301, 7.179, 10.019], [1.464, 10.132, 10.456], [9.18, 1.547, 6.054], [5.561, 10.14, 9.991], [6.654, 5.392, 6.309], [3.212, 3.365, 11.565], [1.468, 0.028, 12.042], [1.204, 1.643, 8.805], [0.134, 0.624, 12.713], [3.114, 7.023, 13.464], [5.296, 1.296, 12.001], [8.785, 2.45, 12.266], [7.882, 5.614, 7.314], [3.874, 9.891, 6.339], [2.011, 6.292, 8.803], [0.563, 6.946, 12.549], [6.573, 6.291, 10.067], [5.508, 2.968, 6.171], [3.936, 6.139, 11.157], [10.183, 0.298, 5.704], [0.75, 9.684, 6.267], [4.953, 0.424, 5.636], [7.858, 7.153, 9.582], [9.308, 1.839, 7.652], [3.687, 4.624, 10.613], [9.554, 0.224, 9.769], [5.255, 4.073, 10.622], [0.666, 5.363, 5.195], [6.073, 1.426, 6.318], [3.725, 6.947, 6.501], [9.153, 5.271, 6.47], [5.13, 4.514, 8.309], [2.49, 4.877, 9.505], [9.123, 3.588, 11.149], [10.303, 4.247, 6.011], [4.221, 5.457, 6.043], [9.944, 3.272, 9.808], [0.621, 0.154, 9.2], [9.056, 7.221, 14.386], [6.412, 4.676, 9.597], [3.804, 10.355, 7.903], [7.561, 4.018, 10.865], [2.442, 7.147, 5.565], [4.506, 8.368, 6.264], [0.769, 9.697, 7.901], [0.193, 8.203, 5.802], [5.782, 8.735, 14.842], [4.276, 8.585, 15.381], [7.91, 7.113, 7.965], [4.909, 0.551, 8.852], [1.892, 9.19, 12.814], [7.689, 4.542, 8.535], [4.062, 1.662, 9.722], [3.37, 6.848, 8.097], [2.756, 0.988, 12.138], [9.243, 6.599, 10.304], [8.684, 9.727, 10.719], [0.881, 6.521, 23.366], [0.873, 2.519, 21.798], [0.881, 5.044, 21.982], [4.379, 1.267, 23.378], [8.624, 0.86, 18.526], [7.351, 6.36, 15.246], [2.631, 5.371, 23.798], [2.424, 4.978, 18.385], [2.785, 3.738, 14.998], [8.743, 5.857, 16.692], [6.129, 3.93, 22.272], [6.131, 0.119, 23.805], [0.878, 1.264, 23.378], [7.877, 10.298, 21.984], [9.684, 8.647, 20.138], [6.942, 8.449, 15.96], [5.821, 6.84, 18.876], [7.555, 1.83, 14.313], [6.263, 4.991, 18.306], [4.305, 2.751, 19.723], [7.88, 6.52, 23.369], [4.376, 7.768, 21.791], [0.879, 10.299, 21.977], [9.505, 4.717, 18.408], [2.628, 2.561, 23.753], [7.874, 2.52, 21.792], [2.661, 3.948, 20.104], [8.273, 10.248, 16.938], [6.132, 7.81, 23.746], [7.879, 1.269, 23.377], [4.38, 10.295, 21.989], [2.629, 3.929, 22.277], [9.415, 3.561, 20.013], [5.355, 3.021, 14.583], [2.608, 9.019, 20.197], [8.71, 8.48, 17.773], [6.129, 9.182, 22.274], [9.628, 9.185, 22.262], [4.661, 0.455, 17.744], [1.021, 7.9, 19.611], [5.042, 5.229, 13.464], [4.38, 6.515, 23.373], [2.623, 7.813, 23.744], [9.622, 2.565, 23.754], [7.875, 7.77, 21.784], [2.905, 7.865, 16.598], [4.202, 1.063, 15.94], [9.63, 5.375, 23.796], [4.379, 5.044, 21.983], [6.159, 3.841, 20.1], [9.63, 7.816, 23.733], [4.414, 8.053, 19.696], [4.376, 2.516, 21.793], [2.628, 9.181, 22.268], [5.88, 5.296, 16.226], [0.517, 6.008, 18.937], [9.348, 0.049, 15.334], [6.206, 9.029, 20.121], [7.859, 7.872, 19.583], [9.631, 0.121, 23.794], [6.13, 5.369, 23.797], [3.291, 1.455, 18.683], [5.864, 1.442, 19.163], [7.777, 2.295, 19.582], [2.625, 0.118, 23.797], [4.381, 4.157, 18.185], [7.879, 5.048, 21.981], [0.882, 7.77, 21.78], [6.126, 2.561, 23.747], [9.628, 3.932, 22.277], [7.756, 3.588, 17.984], [5.95, 10.165, 14.104], [9.693, 5.657, 13.547], [4.471, 4.551, 15.009], [10.451, 2.573, 14.77], [5.808, 1.235, 15.063], [9.388, 1.373, 13.925], [4.095, 9.04, 17.941], [10.094, 7.505, 16.298], [9.851, 8.791, 11.393], [2.941, 6.77, 19.09], [0.376, 5.348, 14.872], [0.834, 3.996, 17.343], [1.083, 3.777, 15.497], [7.965, 4.94, 13.893], [1.172, 8.356, 17.62], [8.125, 5.944, 19.265], [1.377, 7.935, 15.079], [6.103, 7.425, 13.895], [6.514, 0.636, 16.688], [3.043, 5.918, 16.554], [7.539, 10.335, 11.736], [6.775, 3.341, 12.871], [5.093, 8.827, 12.04], [4.654, 7.044, 12.543]]}, "structure_after_r2SCAN": {"cell_angstrom": [10.5, 10.5, 29.0], "elements": "O Si O O O Si Si Si Si O O Si O O Si O O Si O O O Si O O O O O Si Si Si O O O O O Si O Si O Si O O O Si Si O O O Si Si O O Si O Si O O O O O O Si O O Si O O O O O O Si Hf O O Hf O Hf O Hf O O Hf O Hf O O O O O Hf Hf Hf O O Hf O O O Hf O Hf O Hf O O O O Hf Hf Hf Hf O Hf O O O Hf O O O O O Hf O Hf O O O O Hf O O O O Hf O O O O O Hf O O Ti Ti O Ti Ti O Lu O O O O Ti O O O O O O O O Lu O Ti", "tags": "00010110100001111010110111100011010001011100000110011110100001100101011122221121112222111111222122112222111122111222211221212211111221112122221111111111111111111111111", "positions_angstrom": [[9.705, 2.914, 5.277], [5.353, 4.503, 6.688], [2.316, 9.972, 5.802], [10.024, 4.674, 11.956], [0.91, 6.389, 7.618], [-0.005, 7.348, 10.939], [5.878, 10.204, 11.712], [0.956, 6.766, 6.018], [1.734, 7.719, 13.356], [6.154, 0.969, 7.884], [7.594, 1.298, 5.715], [10.492, 2.656, 8.428], [0.578, 3.699, 7.332], [7.762, 8.736, 9.831], [3.821, 1.872, 11.293], [1.299, 7.169, 10.011], [1.512, 10.098, 10.404], [9.18, 1.547, 6.054], [5.576, 10.25, 10.077], [6.654, 5.392, 6.309], [3.188, 3.368, 11.496], [1.507, -0.003, 11.979], [1.204, 1.643, 8.805], [0.147, 0.594, 12.583], [3.112, 6.904, 13.293], [5.279, 1.386, 12.043], [8.773, 2.441, 12.149], [7.882, 5.614, 7.314], [3.874, 9.891, 6.339], [2.011, 6.292, 8.803], [0.545, 6.919, 12.486], [6.544, 6.314, 10.055], [5.508, 2.968, 6.171], [3.936, 6.109, 10.966], [10.183, 0.298, 5.704], [0.75, 9.684, 6.267], [4.953, 0.424, 5.636], [7.838, 7.171, 9.573], [9.308, 1.839, 7.652], [3.686, 4.574, 10.499], [9.572, 0.23, 9.751], [5.275, 4.033, 10.601], [0.666, 5.363, 5.195], [6.073, 1.426, 6.318], [3.725, 6.947, 6.501], [9.153, 5.271, 6.47], [5.13, 4.514, 8.309], [2.453, 4.83, 9.428], [9.132, 3.617, 11.104], [10.303, 4.247, 6.011], [4.221, 5.457, 6.043], [9.942, 3.317, 9.766], [0.634, 0.152, 9.19], [9.16, 7.156, 14.395], [6.42, 4.692, 9.591], [3.804, 10.355, 7.903], [7.587, 4.11, 10.854], [2.442, 7.147, 5.565], [4.506, 8.368, 6.264], [0.769, 9.697, 7.901], [0.193, 8.203, 5.802], [5.817, 8.689, 14.476], [4.323, 8.552, 15.029], [7.91, 7.113, 7.965], [4.909, 0.551, 8.852], [1.931, 9.159, 12.754], [7.689, 4.542, 8.535], [4.045, 1.683, 9.692], [3.37, 6.848, 8.097], [2.772, 0.98, 12.118], [9.211, 6.586, 10.293], [8.688, 9.736, 10.683], [0.955, 6.317, 23.091], [0.947, 2.315, 21.523], [0.955, 4.84, 21.707], [4.453, 1.063, 23.103], [8.606, 0.595, 18.274], [7.405, 6.355, 15.111], [2.705, 5.167, 23.523], [2.536, 4.809, 18.132], [2.806, 3.667, 14.839], [8.666, 5.619, 16.539], [6.202, 3.726, 21.997], [6.205, -0.085, 23.53], [0.951, 1.06, 23.103], [7.951, 10.094, 21.709], [9.756, 8.455, 19.862], [6.924, 8.49, 15.663], [5.905, 6.623, 18.672], [7.488, 1.773, 14.093], [6.38, 4.809, 18.041], [4.376, 2.56, 19.436], [7.954, 6.316, 23.094], [4.45, 7.564, 21.516], [0.953, 10.095, 21.702], [9.554, 4.492, 18.154], [2.702, 2.357, 23.478], [7.948, 2.317, 21.518], [2.725, 3.749, 19.82], [8.251, 10.039, 16.63], [6.206, 7.606, 23.471], [7.952, 1.065, 23.102], [4.454, 10.091, 21.714], [2.703, 3.725, 22.002], [9.493, 3.344, 19.752], [5.396, 3.035, 14.63], [2.711, 8.874, 19.92], [8.726, 8.249, 17.477], [6.203, 8.978, 21.999], [9.702, 8.981, 21.988], [4.721, 0.277, 17.439], [1.126, 7.762, 19.347], [5.06, 5.15, 13.32], [4.454, 6.311, 23.098], [2.697, 7.609, 23.468], [9.696, 2.361, 23.479], [7.949, 7.566, 21.508], [2.994, 7.82, 16.289], [4.192, 0.848, 15.634], [9.704, 5.172, 23.521], [4.452, 4.84, 21.708], [6.224, 3.635, 19.823], [9.704, 7.612, 23.458], [4.487, 7.844, 19.44], [4.45, 2.313, 21.518], [2.702, 8.977, 21.994], [5.905, 5.318, 16.053], [0.506, 5.996, 18.318], [9.312, 0.017, 15.094], [6.272, 8.834, 19.854], [7.932, 7.668, 19.329], [9.704, -0.083, 23.519], [6.203, 5.165, 23.522], [3.363, 1.282, 18.371], [5.916, 1.251, 18.867], [7.836, 2.064, 19.316], [2.698, -0.085, 23.522], [4.458, 3.985, 17.904], [7.953, 4.844, 21.706], [0.955, 7.566, 21.505], [6.2, 2.358, 23.472], [9.701, 3.728, 22.002], [7.837, 3.354, 17.729], [5.959, 10.099, 13.655], [9.745, 5.594, 13.504], [4.462, 4.565, 14.896], [10.385, 2.53, 14.595], [5.767, 1.204, 14.772], [9.341, 1.32, 13.721], [4.217, 8.836, 17.668], [10.283, 7.148, 16.318], [9.851, 8.782, 11.346], [2.944, 6.512, 19.065], [0.406, 5.248, 14.87], [0.936, 3.752, 17.18], [1.108, 3.608, 15.338], [7.993, 4.94, 13.764], [1.354, 8.327, 17.419], [8.221, 5.732, 19.07], [1.399, 7.824, 14.932], [6.211, 7.351, 13.618], [6.532, 0.559, 16.351], [3.181, 5.871, 16.362], [7.575, 10.332, 11.724], [6.708, 3.376, 12.761], [5.025, 8.74, 11.878], [4.673, 6.982, 12.352]]}, "run_times": ["melt and quench of 2 cells with the learned potential PET-MAD, 64 runs (167 atoms): 2,076 to 5,847 s each on 4 vCPUs (AMD EPYC, Intel Xeon).", "r²SCAN relaxation, 128 runs (167 atoms): 122 to 1,165 s each on 16 vCPUs (AMD EPYC, Intel Xeon).", "HSE06 single point, 4 runs (167 atoms): 754 to 1,381 s each on 16 vCPUs (Intel Xeon)."]}